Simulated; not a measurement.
{"material": "amorphous Hf₀.₆Pr₀.₄O₁.₃₁N₀.₃₃ on monolayer MoSe₂", "family": "amorphous insulators on monolayer channels", "design": {"channel": "MoSe2", "host": "Hf", "guest": "Pr", "share": 0.4, "nitrogen": 0.2}, "what": "one periodic stack of amorphous Hf₀.₆Pr₀.₄O₁.₃₁N₀.₃₃ and monolayer MoSe₂, with two interfaces", "formula": "Hf27Mo12Pr18H8N16O61Se24", "method": "A stack is periodic, with one perfect trigonal prismatic sheet of 12 formula units between the two faces of a film of the insulator. The film was melted and quenched alone by the learned potential PET-MAD, with every mass set to 25 u, and four hydrogens on each face, which extra anions balance (two H₂O in an oxide). Restraints kept it within 21 Å, the anions apart, and each hydrogen on an anion near its face. That potential, with D3's dispersion, laid the sheet on the film and set the stack's height. Then r²SCAN+rVV10 relaxed its atoms for up to about eight steps at Γ, and r²SCAN at one other k-point lined up the sheet and the film's middle by the potentials at their atoms. The insulator's edges are medians over 6 cells of the glass alone, which PET-MAD quenched and r²SCAN relaxed. They are from PBE0 with 1/ε∞ of exact exchange, in one snapshot of PET-MAD's zero-point and 300 K vibrations. The sheet is cut from the 2H crystal, as r²SCAN+rVV10 relaxes that. Its edges are the free sheet's in HSE06, each moved as spin–orbit coupling moves r²SCAN's. The code is our DFT code, but for the crystal, the spin–orbit shifts and the glass's ε∞, which are VASP's.", "check_against_measurements": {"summary": "This method failed its check, against 20 barriers for holes by photoemission on MoS₂ and WS₂ of one or more layers. A change of insulator was 1.31 eV off (root mean square), where 0.5 was allowed and predicting no change gives 1.28. The values were 1.0 eV off, and the worst, one each of TiO₂ and ZnO, 2.5 eV. Three changes of channel on silica were 0.95 eV off, against 0.57. Six conduction edges by internal photoemission were from 0.4 eV too low to 1.4 eV too high. These figures are from before hydrogen was tethered to the anions in the melt. The channel's gap, which the barrier for electrons subtracts, is unchecked, as are the density, the permittivity and the bonds.", "properties": {}}, "known_limit": "Where our DFT code holds a lanthanide's 4f shell in the core, it uses pslibrary's PAW files with an added f projector. That projector was set by agreement with VASP, so a repeat in VASP isn't wholly independent.", "caveats": ["The barriers rest on the dipoles of the film's faces, which the potential and the assumed amount of hydrogen set, and the standard errors leave that out. The potential feels no long-range field, and nothing keeps a film unpolarised. So a stack's barriers are for the film's middle, between faces whose own can differ by 2 eV. An insulator that is grown on a sheet may meet it quite differently, and its screening of the sheet's gap isn't included.", "A stack has a gap if r²SCAN gives it over 0.3 eV at its one k-point. The others are averaged in, and the mean is unsound if they are the majority.", "The learned potential treated Pr as La. DFT has Pr with its 4f shell in the core, so the edges leave out any 4f levels.", "By our own rule, a cell is partly crystallised if its cations' strongest Bragg peak is over half a perfect crystal's. Glassy ones have 0.15 to 0.4 of it, and some lie between.", "The hybrid's gaps of these glasses can miss those of real films by about 2 eV either way. Silica's is 9.9 eV against a measured 8.9 (Afanas'ev and Stesmans, 2000).", "The quick quench leaves defects in some films, such as molecules of water, or silicon with under four anions."], "this_stack": {"electron_barrier_ev": 2.602, "hole_barrier_ev": -0.012, "r2scan_gap_at_one_k_point_ev": 0.875}, "mean_of_all_stacks": {"electron_barrier_ev": 2.563, "hole_barrier_ev": 0.029, "percent_with_a_gap": 93.75}, "partly_crystallised": false, "strongest_bragg_peak_of_the_cations": 0.26, "closest_pair_across_without_hydrogen": {"atoms": "Se–O", "angstrom": 2.99}, "hydrogens_on_no_anion": 0, "oxygens_with_two_or_more_hydrogens": 0, "quench_ps": 14.1, "structure_from_learned_potential": {"lattice_angstrom": [[11.46, 0.0, 0.0], [-5.73, 9.924, 0.0], [0.0, 0.0, 25.126]], "sites_fractional": [["Mo", 0.1791, 0.6877, 0.0557], ["Se", 0.8442, 0.3516, 0.9895], ["Se", 0.8426, 0.3547, 0.1202], ["Mo", 0.3438, 0.0189, 0.0558], ["Se", 0.0126, 0.6871, 0.9888], ["Se", 0.0109, 0.6866, 0.1192], ["Mo", 0.1774, 0.1858, 0.0565], ["Se", 0.8439, 0.8544, 0.9893], ["Se", 0.8451, 0.8525, 0.1209], ["Mo", 0.3452, 0.5184, 0.0572], ["Se", 0.0112, 0.1866, 0.9908], ["Se", 0.0112, 0.1863, 0.1229], ["Mo", 0.5104, 0.8516, 0.0563], ["Se", 0.178, 0.519, 0.992], ["Se", 0.1772, 0.5192, 0.1219], ["Mo", 0.5113, 0.3535, 0.0558], ["Se", 0.179, 0.0211, 0.9896], ["Se", 0.1766, 0.0182, 0.1215], ["Mo", 0.6777, 0.6867, 0.0552], ["Se", 0.3435, 0.3525, 0.9905], ["Se", 0.3453, 0.3513, 0.1226], ["Mo", 0.8456, 0.0202, 0.0565], ["Se", 0.5082, 0.6832, 0.9909], ["Se", 0.5125, 0.6865, 0.1223], ["Mo", 0.6765, 0.1864, 0.0558], ["Se", 0.3452, 0.8529, 0.9897], ["Se", 0.3447, 0.8534, 0.1219], ["Mo", 0.8435, 0.5207, 0.054], ["Se", 0.5104, 0.1862, 0.9898], ["Se", 0.5097, 0.1859, 0.1215], ["Mo", 0.0114, 0.8542, 0.0547], ["Se", 0.6761, 0.5198, 0.9882], ["Se", 0.6792, 0.5218, 0.1203], ["Mo", 0.0101, 0.3512, 0.0566], ["Se", 0.6776, 0.02, 0.9913], ["Se", 0.6778, 0.0202, 0.122], ["Hf", 0.7646, 0.3861, 0.3791], ["O", 0.3427, 0.9844, 0.7168], ["N", 0.0372, 0.3524, 0.5429], ["O", 0.7839, 0.8612, 0.8317], ["Hf", 0.2782, 0.0022, 0.7874], ["N", 0.6286, 0.1944, 0.6944], ["Pr", 0.9586, 0.9241, 0.7748], ["N", 0.655, 0.9245, 0.3806], ["O", 0.7741, 0.6887, 0.3475], ["Hf", 0.8574, 0.2038, 0.5692], ["O", 0.2834, 0.6129, 0.3513], ["Pr", 0.5025, 0.9059, 0.7131], ["O", 0.4076, 0.4016, 0.5066], ["O", 0.637, 0.4354, 0.4153], ["O", 0.439, 0.9981, 0.62], ["Pr", 0.5242, 0.1033, 0.537], ["N", 0.4995, 0.5783, 0.7249], ["O", 0.4259, 0.2918, 0.7138], ["Pr", 0.0136, 0.8765, 0.3645], ["O", 0.6966, 0.478, 0.6499], ["Hf", 0.3656, 0.5037, 0.3188], ["Hf", 0.1713, 0.7041, 0.5026], ["O", 0.4163, 0.4408, 0.8569], ["O", 0.3147, 0.8886, 0.5227], ["O", 0.7273, 0.2844, 0.5832], ["O", 0.522, 0.7143, 0.3121], ["O", 0.6867, 0.0431, 0.2823], ["Pr", 0.0316, 0.2508, 0.3317], ["Pr", 0.7952, 0.0064, 0.4599], ["Hf", 0.6931, 0.6393, 0.4214], ["Hf", 0.595, 0.0672, 0.3588], ["Hf", 0.6526, 0.5274, 0.7223], ["O", 0.8584, 0.2796, 0.835], ["O", 0.4242, 0.7394, 0.7918], ["O", 0.2458, 0.3794, 0.7727], ["N", 0.9162, 0.2619, 0.6492], ["O", 0.5152, 0.4578, 0.3169], ["O", 0.1874, 0.6762, 0.2342], ["O", 0.3164, 0.78, 0.4289], ["O", 0.1032, 0.8324, 0.7972], ["O", 0.2338, 0.6293, 0.5683], ["O", 0.1032, 0.5102, 0.7722], ["O", 0.0552, 0.8093, 0.6674], ["Hf", 0.7922, 0.3593, 0.6584], ["O", 0.5969, 0.4329, 0.7932], ["Pr", 0.4087, 0.6089, 0.5107], ["O", 0.8352, 0.7815, 0.5836], ["O", 0.8062, 0.4453, 0.7353], ["Pr", 0.6328, 0.4904, 0.5652], ["O", 0.9151, 0.0011, 0.3239], ["Pr", 0.2478, 0.2045, 0.5554], ["O", 0.5946, 0.8423, 0.517], ["O", 0.5656, 0.2116, 0.3231], ["O", 0.7912, 0.208, 0.491], ["Hf", 0.7144, 0.8932, 0.3068], ["O", 0.0731, 0.9676, 0.5451], ["N", 0.2508, 0.3995, 0.6303], ["O", 0.8125, 0.6922, 0.7461], ["O", 0.4406, 0.164, 0.821], ["Hf", 0.6971, 0.8508, 0.5838], ["Hf", 0.2707, 0.8454, 0.2833], ["O", 0.0319, 0.6964, 0.551], ["O", 0.6004, 0.3846, 0.2322], ["O", 0.3497, 0.1298, 0.4879], ["O", 0.7627, 0.6208, 0.4941], ["O", 0.7248, 0.7502, 0.2485], ["Hf", 0.13, 0.6249, 0.3881], ["Hf", 0.2994, 0.5781, 0.7539], ["N", 0.8017, 0.4668, 0.3076], ["Pr", 0.0066, 0.6432, 0.7358], ["N", 0.5444, 0.6355, 0.589], ["Hf", 0.1087, 0.4552, 0.6129], ["O", 0.0052, 0.2215, 0.4258], ["Pr", 0.6725, 0.2656, 0.7875], ["O", 0.1819, 0.4327, 0.871], ["O", 0.8923, 0.638, 0.2348], ["N", 0.8488, 0.0286, 0.5543], ["O", 0.6956, 0.0329, 0.7645], ["O", 0.4204, 0.8993, 0.3327], ["O", 0.036, 0.4609, 0.3386], ["O", 0.009, 0.1483, 0.8552], ["O", 0.2801, 0.0074, 0.2579], ["O", 0.8645, 0.8403, 0.4409], ["Hf", 0.4179, 0.5757, 0.651], ["Pr", 0.1648, 0.2213, 0.6973], ["Hf", 0.9518, 0.7902, 0.5075], ["O", 0.0017, 0.5302, 0.6515], ["Hf", 0.7005, 0.5594, 0.2787], ["Hf", 0.4466, 0.1584, 0.6641], ["Pr", 0.3939, 0.24, 0.269], ["O", 0.9719, 0.1872, 0.755], ["O", 0.208, 0.0865, 0.6363], ["N", 0.2466, 0.3648, 0.2639], ["Hf", 0.9789, 0.3534, 0.4649], ["N", 0.3155, 0.6715, 0.6812], ["Hf", 0.8297, 0.092, 0.6966], ["N", 0.9393, 0.9998, 0.6826], ["Hf", 0.0453, 0.3309, 0.8121], ["Hf", 0.4647, 0.7592, 0.3847], ["O", 0.5071, 0.0615, 0.4298], ["Pr", 0.7659, 0.0397, 0.8564], ["Hf", 0.005, 0.9222, 0.6256], ["O", 0.5717, 0.8399, 0.8844], ["O", 0.7842, 0.2242, 0.3747], ["O", 0.2617, 0.3511, 0.3695], ["O", 0.6668, 0.9349, 0.6514], ["Pr", 0.7123, 0.2563, 0.244], ["Pr", 0.5796, 0.6741, 0.828], ["O", 0.9274, 0.4861, 0.4257], ["O", 0.2438, 0.0505, 0.3851], ["N", 0.0924, 0.7903, 0.4476], ["N", 0.1048, 0.736, 0.3272], ["Hf", 0.3859, 0.3084, 0.7938], ["N", 0.5117, 0.6278, 0.4236], ["O", 0.158, 0.5405, 0.4607], ["N", 0.2028, 0.1174, 0.7767], ["Pr", 0.398, 0.3065, 0.4217], ["Pr", 0.231, 0.8046, 0.6223], ["O", 0.4634, 0.2452, 0.5905], ["O", 0.9352, 0.371, 0.2398], ["Hf", 0.3016, 0.9658, 0.4406], ["Hf", 0.993, 0.5445, 0.2755], ["H", 0.7584, 0.7785, 0.2128], ["H", 0.2124, 0.6528, 0.2007], ["H", 0.9284, 0.7055, 0.2072], ["H", 0.2222, 0.3747, 0.2258], ["H", 0.1641, 0.469, 0.9025], ["H", 0.4839, 0.8251, 0.8938], ["H", 0.0574, 0.1658, 0.8883], ["H", 0.3309, 0.4355, 0.8683]]}, "structure_after_r2scan": {"lattice_angstrom": [[11.46, 0.0, 0.0], [-5.73, 9.924, 0.0], [0.0, 0.0, 25.126]], "sites_fractional": [["Mo", 0.1499, 0.7134, 0.0528], ["Se", 0.8151, 0.3795, 0.9871], ["Se", 0.814, 0.3804, 0.1198], ["Mo", 0.3154, 0.0455, 0.0525], ["Se", 0.9826, 0.7127, 0.9863], ["Se", 0.9835, 0.7151, 0.1175], ["Mo", 0.149, 0.2132, 0.0531], ["Se", 0.8152, 0.8804, 0.9861], ["Se", 0.8162, 0.8791, 0.1185], ["Mo", 0.3158, 0.5449, 0.0538], ["Se", 0.9817, 0.2144, 0.9876], ["Se", 0.9824, 0.2125, 0.1201], ["Mo", 0.4818, 0.8785, 0.053], ["Se", 0.1484, 0.5447, 0.9879], ["Se", 0.1485, 0.5453, 0.1188], ["Mo", 0.4828, 0.3797, 0.0533], ["Se", 0.1498, 0.0477, 0.9861], ["Se", 0.1489, 0.0459, 0.1188], ["Mo", 0.6483, 0.7129, 0.0524], ["Se", 0.3162, 0.3795, 0.9871], ["Se", 0.3162, 0.3782, 0.1199], ["Mo", 0.8162, 0.0467, 0.0533], ["Se", 0.4793, 0.7103, 0.9871], ["Se", 0.4829, 0.7127, 0.1197], ["Mo", 0.6485, 0.2132, 0.0533], ["Se", 0.316, 0.8789, 0.9863], ["Se", 0.316, 0.8798, 0.1192], ["Mo", 0.8147, 0.5466, 0.0529], ["Se", 0.4827, 0.2134, 0.9868], ["Se", 0.4801, 0.2112, 0.1192], ["Mo", 0.9827, 0.8807, 0.0519], ["Se", 0.6482, 0.5461, 0.9863], ["Se", 0.6489, 0.5474, 0.1193], ["Mo", 0.9804, 0.3785, 0.0539], ["Se", 0.6491, 0.0466, 0.987], ["Se", 0.6488, 0.0458, 0.1194], ["Hf", 0.7982, 0.3957, 0.3844], ["O", 0.3541, 0.9703, 0.7191], ["N", 0.0533, 0.3394, 0.5447], ["O", 0.8246, 0.8583, 0.8276], ["Hf", 0.2909, 0.9869, 0.7903], ["N", 0.6358, 0.1794, 0.6954], ["Pr", 0.9779, 0.8982, 0.7645], ["N", 0.6485, 0.9204, 0.3787], ["O", 0.7791, 0.6824, 0.3486], ["Hf", 0.8659, 0.1938, 0.5681], ["O", 0.2759, 0.599, 0.3534], ["Pr", 0.5186, 0.902, 0.7117], ["O", 0.4214, 0.3954, 0.5069], ["O", 0.6525, 0.431, 0.4142], ["O", 0.4484, 0.9841, 0.6221], ["Pr", 0.5289, 0.0927, 0.5383], ["N", 0.5087, 0.5631, 0.7252], ["O", 0.4393, 0.2832, 0.7152], ["Pr", 0.016, 0.8783, 0.3661], ["O", 0.7063, 0.4639, 0.6478], ["Hf", 0.3646, 0.493, 0.3234], ["Hf", 0.1765, 0.7, 0.5086], ["O", 0.4357, 0.4441, 0.8556], ["O", 0.3217, 0.8829, 0.5245], ["O", 0.7302, 0.2623, 0.5847], ["O", 0.521, 0.7021, 0.3126], ["O", 0.6818, 0.031, 0.2776], ["Pr", 0.0288, 0.249, 0.3296], ["Pr", 0.7976, 0.0054, 0.4562], ["Hf", 0.699, 0.6335, 0.4221], ["Hf", 0.5803, 0.0566, 0.356], ["Hf", 0.6548, 0.5003, 0.7205], ["O", 0.8725, 0.2711, 0.8324], ["O", 0.4527, 0.7334, 0.7929], ["O", 0.2566, 0.3659, 0.7741], ["N", 0.928, 0.2526, 0.6495], ["O", 0.5127, 0.4427, 0.3183], ["O", 0.1785, 0.6761, 0.2347], ["O", 0.3254, 0.7813, 0.4293], ["O", 0.1183, 0.8129, 0.7968], ["O", 0.2381, 0.6193, 0.5716], ["O", 0.1256, 0.5078, 0.7759], ["O", 0.06, 0.799, 0.676], ["Hf", 0.7973, 0.3434, 0.6586], ["O", 0.6057, 0.4168, 0.7945], ["Pr", 0.4127, 0.5989, 0.5109], ["O", 0.8462, 0.7802, 0.5837], ["O", 0.8106, 0.4287, 0.7352], ["Pr", 0.6339, 0.4805, 0.5637], ["O", 0.9127, 0.9992, 0.324], ["Pr", 0.262, 0.1987, 0.5577], ["O", 0.5933, 0.8285, 0.5162], ["O", 0.5327, 0.1735, 0.3093], ["O", 0.8071, 0.2115, 0.49], ["Hf", 0.712, 0.8884, 0.3061], ["O", 0.0809, 0.9708, 0.5448], ["N", 0.262, 0.3867, 0.6323], ["O", 0.8054, 0.667, 0.75], ["O", 0.4529, 0.1509, 0.8235], ["Hf", 0.7036, 0.8423, 0.5821], ["Hf", 0.2592, 0.8434, 0.2842], ["O", 0.047, 0.71, 0.5578], ["O", 0.6031, 0.3827, 0.2294], ["O", 0.3595, 0.1268, 0.4899], ["O", 0.77, 0.6178, 0.4951], ["O", 0.7242, 0.7415, 0.2484], ["Hf", 0.1352, 0.6311, 0.3945], ["Hf", 0.3228, 0.5725, 0.7564], ["N", 0.7965, 0.4558, 0.3091], ["Pr", 0.0142, 0.619, 0.7383], ["N", 0.5529, 0.6256, 0.5895], ["Hf", 0.1173, 0.4396, 0.6156], ["O", 0.0009, 0.2133, 0.4227], ["Pr", 0.6805, 0.2468, 0.7877], ["O", 0.1878, 0.4309, 0.8773], ["O", 0.8912, 0.6239, 0.2354], ["N", 0.8458, 0.0182, 0.5494], ["O", 0.7099, 0.0257, 0.7646], ["O", 0.4113, 0.8849, 0.3301], ["O", 0.0133, 0.4558, 0.3511], ["O", 0.0388, 0.1628, 0.8637], ["O", 0.2511, 0.9978, 0.2601], ["O", 0.8705, 0.8395, 0.4416], ["Hf", 0.4278, 0.5653, 0.6517], ["Pr", 0.1784, 0.2087, 0.6992], ["Hf", 0.9571, 0.7903, 0.5085], ["O", 0.0154, 0.5212, 0.6543], ["Hf", 0.6968, 0.5496, 0.2806], ["Hf", 0.4509, 0.1423, 0.6645], ["Pr", 0.3897, 0.2351, 0.2663], ["O", 0.984, 0.168, 0.7583], ["O", 0.227, 0.0712, 0.6384], ["N", 0.2424, 0.3574, 0.267], ["Hf", 0.0014, 0.3528, 0.468], ["N", 0.3323, 0.6661, 0.6843], ["Hf", 0.8453, 0.0833, 0.6968], ["N", 0.9592, 0.9965, 0.6789], ["Hf", 0.0622, 0.3237, 0.813], ["Hf", 0.4641, 0.7489, 0.3849], ["O", 0.5084, 0.0636, 0.4277], ["Pr", 0.798, 0.0306, 0.8496], ["Hf", 0.0213, 0.9097, 0.6256], ["O", 0.6076, 0.8319, 0.8825], ["O", 0.7707, 0.2195, 0.3639], ["O", 0.263, 0.3388, 0.3726], ["O", 0.6843, 0.9271, 0.6521], ["Pr", 0.717, 0.2547, 0.2512], ["Pr", 0.6191, 0.6667, 0.818], ["O", 0.9419, 0.4887, 0.4401], ["O", 0.2438, 0.0452, 0.3889], ["N", 0.0962, 0.7802, 0.4497], ["N", 0.0997, 0.7293, 0.3305], ["Hf", 0.3975, 0.2956, 0.7958], ["N", 0.5143, 0.617, 0.422], ["O", 0.1779, 0.5429, 0.4649], ["N", 0.2164, 0.1011, 0.7773], ["Pr", 0.4107, 0.2999, 0.422], ["Pr", 0.2377, 0.7895, 0.6287], ["O", 0.4743, 0.2353, 0.5915], ["O", 0.9515, 0.363, 0.2512], ["Hf", 0.3028, 0.9603, 0.4435], ["Hf", 0.9923, 0.5394, 0.2814], ["H", 0.7854, 0.7805, 0.2188], ["H", 0.2087, 0.643, 0.2057], ["H", 0.9391, 0.7012, 0.2128], ["H", 0.2163, 0.3783, 0.2309], ["H", 0.1982, 0.5184, 0.8828], ["H", 0.5187, 0.8154, 0.8738], ["H", 0.0896, 0.1993, 0.8958], ["H", 0.3541, 0.4417, 0.869]]}, "definitions": "The barrier for holes is the channel's valence edge less the insulator's, and that for electrons is the insulator's conduction edge less the channel's. By our own rule, the glass's valence edge passes over one filled level for every 20 anions, which in oxides usually puts it 0.2 to 0.7 eV under the highest, and with nitrogen can put it further. Its conduction edge passes over up to as many empty levels that are spread over fewer than ten atoms.", "run_times": ["r²SCAN and HSE06 on the channel in our DFT code, 2 runs (3 to 12 atoms): 10 to 58 s each on 16 vCPUs (AMD EPYC).", "melt, quench and vibrations of the glass with PET-MAD, 6 runs (100 atoms): 880 to 1,924 s each on 4 vCPUs (AMD EPYC, Intel Xeon).", "r²SCAN relaxation of the glass in our DFT code, 6 runs (100 atoms): 159 to 1,098 s each on 16 vCPUs (AMD EPYC).", "levels of the glass in our DFT code, once with HSE06 and twice with dielectric-dependent PBE0, 6 runs (100 atoms): 478 to 856 s each on 16 vCPUs (AMD EPYC, Intel Xeon).", "melt and quench of the film with PET-MAD, 16 runs (130 atoms): 857 to 2,210 s each on 4 vCPUs (AMD EPYC, Intel Xeon).", "relaxation of the sheet on the film with PET-MAD and D3, 16 runs (166 atoms): 291 to 896 s each on 4 vCPUs (AMD EPYC, Intel Xeon).", "r²SCAN+rVV10 relaxation of the stack in our DFT code, 16 runs (166 atoms): 149 to 264 s each on 16 vCPUs (AMD EPYC, Intel Xeon)."]}